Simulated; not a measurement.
{"formula": "Y2ZrIn", "space_group": "P4/mmm", "property": "optical response and colour of a metal", "method": {"name": "r²SCAN", "program": "dft", "known_error": "In our tests on 21 metals, its reflectance near 633 nm missed the measured one by 4 percentage points in the median, but by 19 to 28 in copper, TiN and AuAl₂, and in an earlier test by 38 in VN."}, "notes": ["The spectrum is that of independent particles, without local fields or spin–orbit coupling. The free electrons' damping isn't calculated, but taken as 0.1 eV. The transitions between bands are smeared by 0.1 eV, and their lifetimes, which would smooth peaks and dips, are left out.", "A reflectance is a flat surface's at normal incidence, and the colour is that of its mirror reflection in daylight. They and ε are means over polarisations. The film is free-standing and has that mean ε, and the sunlight is AM1.5G. The sphere is far smaller than the wavelength, and a value for a range is a mean over photon energy. The dip is the lowest clear local minimum from 390 to 750 nm, and its place is only rough.", "These are the figures of the magnetic order that is given, and can change much with that order. The plasma energy and colour can be far off if the moments are false.", "The lowest plasmon is taken as the first energy at which ε₁ rises through zero with an ε₂ under 2, or under 5 if that zero is sharp. The strongest peak of energy loss can lie far higher. Over 8 eV ε₁ often grazes zero, so the plasmon can be many eV wide, and another zero could have counted. Its energy hasn't been tested against measurement."], "caution": "The crystal's structure or ground state is in some doubt; see the notes after the results.", "values": {"unscreened_plasma_energy_of_free_electrons_eV": 3.05, "least_unscreened_plasma_energy_over_polarisations_eV": 2.16, "polarisation_of_plasmon_and_onset": "across c", "lowest_plasmon_eV": 13.15, "interband_onset_eV": null, "reflectance_percent": {"450 nm": 50, "550 nm": 50, "633 nm": 47, "650 nm": 46}, "permittivity_at_633_nm": {"ε1": 4.3, "ε2": 16}, "dip_in_reflectance": {"wavelength_nm": 660, "reflectance_percent": 45}, "interband_ε2": {"0.5 eV": 54, "0.75 eV": 39, "1 eV": 33, "1.25 eV": 27, "1.5 eV": 21, "2 eV": 16, "3 eV": 16, "5 eV": 6.3}, "colour_CIELAB": {"L*": 76, "a*": -3, "b*": -1, "C*": 3}, "sunlight_absorbed_by_an_opaque_piece_percent": 45, "daylight_through_a_10_nm_film_percent": 25, "width_of_hyperbolic_range_eV": 0.0, "absorption_of_a_small_sphere_in_water_um2_per_um3": {"400 to 700 nm": 15, "700 to 1350 nm": 6.3}, "mean_interband_ε2_from_800_to_2500_nm": 34}, "structure": {"cell": {"a": 3.592, "c": 8.547}, "sites": [["Y", "2g", 0, 0, 0.26], ["Zr", "1c", 0.5, 0.5, 0], ["In", "1d", 0.5, 0.5, 0.5]], "relaxed_in": "r²SCAN", "starting_structure": "a calculated one from the Alexandria database"}, "ground_state": {"method": "r²SCAN", "program": "dft", "energy_above_hull_meV_per_atom": 128, "magnetic_order": "antiferromagnetic"}, "notes_on_the_results": {"notes": ["The free electrons' plasma energy is 3.05 eV (3.4 across c and 2.2 along c). The plasmon is given for light polarised across c, where the crystal conducts best. That polarisation's ε₁ first rises through zero at 1.80 eV, but with an ε₂ of 13 that is too damped to count as a plasmon. The lowest zero that is sharp, or has little loss, is the plasmon at 13.15 eV. By axis, the lowest plasmons are: none under 8 eV (a zero at 1.80 eV is too damped) across c and 6.97 eV (a zero at 0.24 eV is too damped) along c.", "Up to 8 eV, the mean ε₂ of the transitions between bands has local peaks of 19 at 2.3 eV and 3.8 at 7.6 eV. For light polarised across c, the ε₂ of the transitions between bands is already over 1 at 0.3 eV, the lowest energy that is looked at, so no onset is given. A clear window, in which it stays under 1 just above the plasmon, is looked for only where the plasmon lies under 5 eV.", "The absorption of a small sphere of it in water has no strong, clear peak between 0.5 and 5 eV, but rises to 85 μm² per μm³ by 5 eV. The sphere's plasmon needs ε₁ near −3.5 and a small ε₂.", "From 0.72 eV to 1.79 eV, ε₁ is negative for one polarisation and positive for another, and that is the widest of several such stretches. But to count as hyperbolic it has to be larger in size than ε₂ in both, and no such range is 0.05 eV wide. Within that stretch it comes nearest at 1.31 eV, where ε is −7.5 + 25i across c and 8.7 + 29i along c.", "The remaining notes are on the crystal's structure and ground state.", "Only some starts reach its moments, and DFT often gives such a metal moments that the real one lacks, so this one's may not be real."]}, "run_times": {"this_property": ["r²SCAN single point with independent-particle optics (8 atoms, 392 k-points, 196-point k-mesh for the optics, 140 bands, k·p interpolation between the k-points, spin-polarised): 83 s on 4 vCPUs (AMD EPYC)."]}}